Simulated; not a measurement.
{"step": "Mo(N(CH3)2)2(NH2)* → Mo(HN(CH3)2)(N(CH3)2)(NH)*", "face": "β-Mo₂N(001)", "about": "Part of a network of reactions for the thermal atomic layer deposition of Mo2N on itself. The slab was cut from the crystal at rev-vdW-DF2's lattice (a = 4.244, c = 7.987 Å), and is 10.3 Å thick, with its lowest 67% of atoms held and Mo and N outermost. In rev-vdW-DF2 it had the lowest surface energy of 12 endings with the film's own formula, of 8 low-index faces that aren't polar, each in its smallest cell. In rev-vdW-DF2's tests of this slab with Cl, CO and an adatom, a finer k-mesh than the energies' moved an energy of adsorption by up to 0.03 eV (1.3%), a wider cell (where the site was the same) by 0.01 eV (0.4%), and more held layers by 0.01 eV (0.6%), where the percentages are of those energies' mean size. In rev-vdW-DF2 3.5% of the bulk crystal's phonon modes are imaginary, down to 125i cm⁻¹, so it may distort, though this slab didn't. By that functional's static energies this ending would take up more N wherever the film is stable, so a lone fragment here binds to a face that would probably be partly covered. Vibrations are taken on a rigid slab, so by the reduced mass the stretch of a bond to one of its N, other than H's, can be a quarter or more too low. The film is taken to be this form of the crystal, though it may grow in another, or be amorphous.", "method": "Plane-wave PAW DFT in our DFT code. rev-vdW-DF2 made the structures and vibrations, from starts that learned potentials proposed, and r²SCAN+rVV10, optB88-vdW and RPBE are single points on those structures. optB88-vdW is close kin to rev-vdW-DF2, so their agreement shows little, and RPBE has no dispersion, so it binds large fragments too weakly. A star marks what is adsorbed. Each fragment is alone in its cell on a clean face, where a film that grows is crowded and rough. Energies are electronic, with no zero-point energy unless they say so. The slab is Mo72N36, with its lowest 72 atoms held, in a cell of 1.08 nm² by 30 Å, with a dipole correction. Its k-mesh is 2×2 shifted for structures and 3×3 shifted for energies, which are extrapolated from a Gaussian smearing of 0.2 eV. Each energy had a search for lower electronic states. rev-vdW-DF2's also tested for a magnet, and the other methods have spin only where it found one. Wavenumbers are with the slab held still, so by the reduced mass the stretch of a bond to one of its atoms is too low, by up to about half where that atom is much the lighter. Reactants and products are each at their lowest found, and apart, from runs that aren't among those timed here. Atoms count as bonded within 1.22 times the sum of their covalent radii plus 0.1 Å, and hollows of different stacking aren't told apart.", "search": "The learned potential PET-MAD began 18 scans and 40 guesses with the bonds half made, and refined the lowest, which it also tried at 24 other places. Another learned potential climbed from 32 copies of the lowest tops. DFT tried 3 of the lowest paths, and a lower one may exist. Moves between sites and conformers are taken to be faster than the step. One calculator jumped between all these structures, which is the likely cause of any warning on its trajectory's energy.", "known_errors": ["Against 15 barriers of small molecules on Ru, Rh, Ir and NiAl, derived from measurements (three are those of functionals that match molecular beams, one of them RPBE), the mean absolute error was 0.41 eV (46% of the mean size) in rev-vdW-DF2, 0.50 (55%) in r²SCAN+rVV10, 0.35 (39%) in optB88-vdW and 0.16 (18%) in RPBE. On average rev-vdW-DF2 put the 7 from the gas 0.56 eV (77%) too low, the 5 splittings on the surface 0.29 eV (31%) too low and the 3 recombinations 0.28 eV (22%) too high. In rev-vdW-DF2, 29 differences between them of over 0.2 eV (0.87 on average) were 58% off, and 86% had the right sign. So rev-vdW-DF2 missed our pass mark (0.2 eV and 25%, with differences under 50% off and 85% right in sign). RPBE met it. Trends between faces are barely tested. No measured case had a halogen, a precursor or a large ligand, or was on Mo or a silicide.", "In all 26 whole reactions that were checked against tabulated enthalpies (of metal halides, carbonyls and RuO₄), all four methods put the way from the gaseous precursor to the film too far uphill, by a mean 1.6 to 1.9 eV a molecule (47% to 57% of the mean size). Their spread doesn't show this error, and how it's shared among the steps is unknown.", "A random 162 steps were searched again on PET-MAD alone, about three times as hard and from another seed. In rev-vdW-DF2 its top was over 0.1 eV lower (about 14% of a typical barrier) in 24, and that much higher in 11. Only 10 of the lower ones were converged saddles that lead to the products, and those were at most 0.5 eV lower.", "As a test of the program alone, VASP made r²SCAN+rVV10 single points on the same structures for 1099 steps of smaller fragments without spin. Its barriers differed from our DFT code's by a mean 0.004 eV (0.6% of their mean size), and by at most 0.03."], "outcome": "The top is a saddle that was converged on DFT's forces, with a negative curvature along its mode. DFT relaxations from its two sides gave the structures before and after it. Those could stop at 0.05 eV/Å, so either may be a shelf and no true minimum.", "top_above_the_reactants_eV": {"rev-vdW-DF2": 1.12, "r²SCAN+rVV10": 1.14, "optB88-vdW": 1.17, "RPBE": 1.12, "range": "0.05 eV, 4% of their mean size (0.05 eV without RPBE)"}, "reaction_energy_eV": {"rev-vdW-DF2": 0.15, "r²SCAN+rVV10": 0.12, "optB88-vdW": 0.23, "RPBE": 0.22, "range": "0.11 eV, 61% of their mean size (0.11 eV without RPBE)", "signs": "agree"}, "rates": {"about": "By transition-state theory, at kT/h over the highest in free energy of the top and the two sides, with no tunnelling, diffusion or count of equivalent paths. Where two fragments meet, a constant is per site, and is to be multiplied by both coverages. The adsorbate's atoms vibrate harmonically on a rigid slab, with imaginary modes and those under 50 cm⁻¹ raised to that, which understates the entropy of what is loosely bound.", "°C": [200, 300, 400], "forward": {"rev-vdW-DF2_zero_point_change_to_the_top_eV": -0.14, "rev-vdW-DF2_prefactor_over_the_top_at_300_°C_per_s": "4.0e+12", "log10_rate_constant_per_s": {"rev-vdW-DF2": [2.1, 4.0, 5.3], "r²SCAN+rVV10": [1.9, 3.8, 5.1], "optB88-vdW": [1.6, 3.6, 4.9], "RPBE": [2.2, 4.0, 5.3], "range": [0.6, 0.4, 0.4], "range_without_RPBE": [0.5, 0.4, 0.4]}}, "backward": {"rev-vdW-DF2_zero_point_change_to_the_top_eV": -0.2, "rev-vdW-DF2_prefactor_over_the_top_at_300_°C_per_s": "1.1e+13", "log10_rate_constant_per_s": {"rev-vdW-DF2": [4.7, 6.2, 7.3], "r²SCAN+rVV10": [4.2, 5.8, 6.9], "optB88-vdW": [5.0, 6.5, 7.5], "RPBE": [5.5, 6.9, 7.9], "range": [1.3, 1.1, 1.0], "range_without_RPBE": [0.8, 0.7, 0.6]}}}, "in_rev-vdW-DF2": {"apart": {"Mo(N(CH3)2)2(NH2)*": "Mo to 4 Mo; N to 1 Mo (×2)", "Mo(HN(CH3)2)(N(CH3)2)(NH)*": "Mo to 4 Mo; N to 1 Mo (×2)"}, "along_the_path": {"before": {"eV_against_the_top_on_the_structures_mesh": -1.11, "parting_N20–H22_Å": 1.03, "forming_N15–H22_Å": 2.88, "bonded": "Mo to 4 Mo; N to 1 Mo (×2)"}, "top": {"eV_against_the_top_on_the_structures_mesh": 0.0, "parting_N20–H22_Å": 1.27, "forming_N15–H22_Å": 1.37, "bonded": "Mo to 4 Mo; N to 1 Mo (×2)"}, "after": {"eV_against_the_top_on_the_structures_mesh": -0.81, "parting_N20–H22_Å": 2.47, "forming_N15–H22_Å": 1.03, "bonded": "Mo to 4 Mo; N to 1 Mo (×2)"}}, "at_the_top": {"bonds_to_the_slab_Å": {"Mo1–Mo(s)": [2.35, 2.77, 2.78, 3.05], "N6–Mo(s)": [2.2], "N20–Mo(s)": [2.07]}, "own_bonds_Å": {"Mo1–N6": 2.14, "C2–N6": 1.47, "N6–C7": 1.47, "Mo1–N15": 2.19, "C11–N15": 1.46, "N15–C16": 1.46, "Mo1–N20": 2.1, "Mo1–H22": 2.14, "N20–H22": 1.27}, "bader_charge_e": -0.53, "bader_charges_e": {"Mo1": 0.93, "C2": 0.3, "N6": -1.1, "C7": 0.3, "C11": 0.34, "N15": -1.09, "C16": 0.34, "N20": -1.25}, "work_function_eV": {"clean": 4.15, "with_it": 3.6}, "d_band_centre_of_the_bonded_atoms_when_clean_eV": -0.3, "largest_move_of_a_slab_atom_Å": 0.24, "wavenumbers_cm-1": "1462i 58 81 85 99 112 131 150 160 173 206 223 231 238 253 261 274 292 299 329 443 445 505 522 562 605 768 901 922 1009 1037 1058 1064 1102 1112 1120 1143 1192 1209 1367 1383 1392 1406 1415 1416 1419 1430 1433 1437 1445 1458 1484 1528 2825 2855 2857 2862 2890 2898 2913 2927 2965 2968 2995 3011 3335", "structure_Å": "Mo1 0.00 0.00 1.57; C2 -2.72 0.59 2.78; H3 -2.47 0.57 3.85; H4 -3.69 1.13 2.67; H5 -2.86 -0.44 2.42; N6 -1.67 1.27 2.01; C7 -1.43 2.59 2.64; H8 -2.33 3.23 2.52; H9 -0.57 3.09 2.19; H10 -1.24 2.47 3.72; C11 2.00 1.39 3.65; H12 2.70 1.18 4.48; H13 2.58 1.57 2.73; H14 1.46 2.32 3.90; N15 1.09 0.27 3.45; C16 0.41 -0.12 4.67; H17 -0.23 -1.00 4.50; H18 1.13 -0.37 5.48; H19 -0.25 0.69 5.06; N20 1.21 -1.68 1.89; H21 0.79 -2.49 2.37; H22 1.55 -0.84 2.79; Mo(s) 1.15 1.12 -0.14; Mo(s) -1.72 -1.71 -0.27; Mo(s) -1.79 1.18 -0.18; Mo(s) 1.19 -1.80 -0.18"}}, "run_times": ["a search for a fragment's poses with the learned potential PET-MAD (130 atoms): 820 s on 16 vCPUs (AMD EPYC).", "a search for a step's saddles with the learned potential PET-MAD (130 atoms): 2,146 s on 16 vCPUs (AMD EPYC).", "rev-vdW-DF2 search for a saddle and its ends in our DFT code, with the learned potential PET-MAD choosing the steps, 2 runs (130 atoms): 851 to 2,498 s each on 16 vCPUs (AMD EPYC, Intel Xeon).", "rev-vdW-DF2 relaxation of a slab in our DFT code (108 atoms): 56 s on 16 vCPUs (AMD EPYC).", "rev-vdW-DF2 single point on a slab in our DFT code, with a search for lower electronic states, 3 runs (108 to 130 atoms): 44 to 733 s each on 16 vCPUs (AMD EPYC, Intel Xeon).", "r²SCAN+rVV10 single point on a slab in our DFT code, with a search for lower electronic states, 2 runs (108 to 130 atoms): 206 to 525 s each on 16 vCPUs (AMD EPYC, Intel Xeon).", "optB88-vdW single point on a slab in our DFT code, with a search for lower electronic states, 2 runs (108 to 130 atoms): 99 to 107 s each on 16 vCPUs (AMD EPYC, Intel Xeon).", "RPBE single point on a slab in our DFT code, with a search for lower electronic states, 2 runs (108 to 130 atoms): 61 to 133 s each on 16 vCPUs (AMD EPYC).", "searches for saddles and their ends with a learned potential, and not DFT (130 atoms): 19 s on one shared H100.", "rev-vdW-DF2 force constants of an adsorbate by finite differences in our DFT code, 4 runs (130 atoms): 932 to 1,451 s each on 16 vCPUs (AMD EPYC, Intel Xeon)."]}